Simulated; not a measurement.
{"formula": "Cu2As2O7", "space_group": "C2/m", "property": "lattice thermal conductivity", "of": {"temperature_K": 300}, "method": {"name": "harmonic phonons by finite displacements in r²SCAN", "program": "Our DFT code for the forces and phonopy 4.13 for the interpolation, with our own scripts for the force constants and sums", "known_error": "In our tests of r²SCAN, 11 of 136 crystals with a measured structure had an imaginary mode, and in 7 crystals whose lowest mode was at 20i to 73i cm⁻¹, VASP's lay within 9 cm⁻¹ of it."}, "notes": ["The remaining notes are on the crystal's structure and ground state.", "A crystal with this formula and space group has been made, but this one began from another, predicted structure, and needn't have the same arrangement of atoms.", "r²SCAN can choose the wrong magnetic order, or give one to a crystal that really has none."], "caution": "Some of these results are doubtful; see the notes after them.", "values": {"conductivity_W_per_m_K": null}, "structure": {"cell": {"a": 6.149, "b": 8.677, "c": 4.841, "beta": 96.23}, "sites": [["Cu", "4g", 0, 0.3104, 0], ["As", "4i", 0.2578, 0, 0.3953], ["O", "2c", 0, 0, 0.5], ["O", "4i", 0.4045, 0, 0.7176], ["O", "8j", 0.2495, 0.1679, 0.2126]], "relaxed_in": "r²SCAN", "starting_structure": "a calculated one from the Alexandria database"}, "ground_state": {"method": "r²SCAN", "program": "our DFT code", "energy_above_hull_meV_per_atom": 58, "magnetic_order": "antiferromagnetic"}, "notes_on_the_results": {"notes": ["No conductivity was calculated, since the Boltzmann equation needs every phonon to be real.", "There are imaginary modes at 6 of the 6 wavevectors that were calculated. The lowest calculated mode is 101i cm⁻¹ at Γ. It has 86% of its kinetic energy on O and 14% on As. O moves furthest. So the crystal would distort at 0 K, unless zero-point motion prevents it. Heat can make such a structure stable, which harmonic phonons can't show.", "The remaining notes are on the crystal's structure and ground state.", "Started from a learned potential's guess instead, DFT relaxes the crystal into another form, with space group C2/m and 12.35 Å³ per atom, which is 46 meV per atom lower.", "Another structure of this formula, a measured one (COD 4505377) in space group C2/c, lies 56 meV per atom below the crystal.", "Without a U, the gap in r²SCAN of a compound with moments on an open d shell can be several times too narrow."]}, "run_times": {"this_property": ["Our DFT code, r²SCAN single point, 90 runs (spin-polarised): from 21 s (11 atoms, 480 k-points) to 3.8 min (22 atoms, 240 k-points) on 16 vCPUs, summing to 1.9 h.", "Our DFT code, PBEsol+U single point, 5 runs (11 atoms, spin-polarised): from 10 s (36 k-points, light settings) to 69 s (288 k-points) on 4 vCPUs (Intel Xeon), summing to 2.0 min.", "Our DFT code, PBEsol+U search for the lowest filling of the orbitals, 2 runs (11 atoms, 3×3×3 k-mesh, spin-polarised, light settings): 12 to 31 s each on 4 vCPUs (Intel Xeon).", "Our DFT code, PBEsol+U relaxation (11 atoms, 72 k-points, spin-polarised, 7 steps): 44 s on 4 vCPUs (Intel Xeon).", "Our DFT code, PBEsol+U single point with band energies, 2 runs (11 atoms, 288 k-points, spin-polarised): 11 s (bands at 51 k-points) and 20 s (bands at 145 k-points) on 16 vCPUs.", "Our DFT code, PBEsol+U DFPT permittivity and Born charges with their ground state (11 atoms, 120 k-points, further k-points of its own for the field's response, spin-polarised): 67 s on 16 vCPUs (Intel Xeon).", "phonopy, phonon spectrum and thermal properties from given force constants (11 atoms): 4 s on 4 vCPUs (AMD EPYC).", "phonopy, phonon density of states from given force constants (11 atoms): 4 s on 4 vCPUs (Intel Xeon).", "Together these used 32 vCPU-hours."]}}